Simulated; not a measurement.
{"formula": "Ge7Si9", "space_group": "P1", "property": "surface energy and band edges", "of": {"face": "(1 0 -4)", "terminations": ["Ge4Si4, with Ge3Si5 at 0.80 Å beneath it as cut", "Ge3Si5, with Ge4Si4 at 0.80 Å beneath it as cut"]}, "method": {"name": "r²SCAN on a slab, with HSE06 for the band edges that are marked so", "program": "dft", "known_error": "In our tests on ten faces, ionisation energies were on average 0.4 eV off in HSE06 and 0.8 in r²SCAN, and up to 1.1 and 1.7 too low (MgO), and seven faces' affinities 0.3 and 0.4 eV off on average, and up to 0.9 and 1.2; the surface energy is untested."}, "notes": ["The band edges given are the crystal's own.", "The surface stress is rough: in our test on one face of a metal, it went from 0.8 to 1.9 N/m with the mesh and the thickness.", "The cut breaks 4.7 Ge–Si (2.39 to 2.41 Å), 1.9 Si–Si (2.36 to 2.37 Å) and 0.9 Ge–Ge (2.44 Å) bonds per nm², for the two new faces together.", "The slab's two sides differ, so its energy and stress are their means, and any pair of numbers is in the order of the terminations.", "The slab is bare and stoichiometric. A learned potential (PET-OMat) chose its cut and starting positions, from which r²SCAN relaxed it, with its middle held. A reconstruction may have been missed."], "caution": "Some of these results are doubtful; see the notes after them.", "structure": {"cell": {"a": 5.534, "b": 7.826, "c": 15.661, "alpha": 90, "beta": 90.01, "gamma": 90.01}, "sites": [["Ge", "1a", 0, 0, 0], ["Ge", "1a", -0.0006, 0.0019, 0.4973], ["Ge", "1a", 0.237, 0.494, 0.8713], ["Ge", "1a", 0.2389, 0.4929, 0.3722], ["Ge", "1a", 0.2396, 0.4938, 0.1248], ["Ge", "1a", 0.2414, 0.496, 0.622], ["Ge", "1a", 0.2481, 0.001, 0.8713], ["Ge", "1a", 0.4939, 0.7503, 0.1257], ["Ge", "1a", 0.4915, 0.7506, 0.3711], ["Ge", "1a", 0.4982, 0.7458, 0.87], ["Ge", "1a", 0.7371, 0.2505, 0.9983], ["Ge", "1a", 0.7436, 0.7462, 0.4991], ["Ge", "1a", 0.7485, 0.7449, 0.9983], ["Ge", "1a", 0.9903, 0.9987, 0.7445], ["Si", "1a", 0.2441, 0.0021, 0.3708], ["Si", "1a", 0.2446, 0.0013, 0.1263], ["Si", "1a", 0.2518, 0.9991, 0.622], ["Si", "1a", 0.491, 0.7489, 0.6234], ["Si", "1a", 0.4927, 0.2452, 0.1258], ["Si", "1a", 0.4964, 0.2449, 0.3727], ["Si", "1a", 0.4963, 0.2463, 0.622], ["Si", "1a", 0.497, 0.2494, 0.8699], ["Si", "1a", 0.7398, 0.2489, 0.4976], ["Si", "1a", 0.74, 0.2506, 0.7458], ["Si", "1a", 0.7417, 0.2463, 0.2486], ["Si", "1a", 0.7439, 0.7447, 0.7443], ["Si", "1a", 0.7515, 0.749, 0.2488], ["Si", "1a", 0.984, 0.4956, 0.2483], ["Si", "1a", 0.986, 0.4966, 0.7459], ["Si", "1a", 0.9885, 0.4937, 0.4974], ["Si", "1a", 0.994, 0, 0.2485], ["Si", "1a", 0.9952, 0.4954, 0.9986]], "relaxed_in": "r²SCAN", "starting_structure": "a calculated one from the Open Quantum Materials Database", "slab": {"atoms": 192, "thickness_A": 19.2, "surface_cell": {"a": 7.83, "b": 27.12, "gamma": 90.0}}}, "values": {"mean_surface_energy_J_per_m2": 1.41, "ionisation_energy_eV": [4.88, 4.9], "electron_affinity_eV": [4.18, 4.2], "ionisation_energy_hse06_eV": [5.02, 5.07], "electron_affinity_hse06_eV": [3.99, 4.04], "work_function_eV": [4.74, 4.76], "mean_tensile_surface_stress_averaged_over_directions_N_per_m": 0.8, "outer_atoms_move_out_from_slab_middle_A": [{"Si": {"least": -0.61, "greatest": -0.39}, "Ge": {"least": -0.56, "greatest": 0.5}}, {"Si": {"least": -0.94, "greatest": 0.28}, "Ge": {"least": 0.35, "greatest": 0.59}}]}, "ground_state": {"method": "r²SCAN", "program": "dft", "energy_above_hull_meV_per_atom": 8, "magnetic_order": "none"}, "notes_on_the_results": {"notes": ["Relaxing forms new Si–Si bonds of 2.45 Å in place of severed ones.", "It moves Si atoms by up to 1.4 Å, so the values are of a face that has rearranged, and may no longer end as it was cut.", "The slab has no gap, because its faces have states of their own or charge passes between them. Moments or a larger reconstruction could open a gap and lower the energy.", "Broken Ge–Si, Ge–Ge and Si–Si bonds may be left dangling, and a face that rebonds can have a far lower energy and other band edges.", "HSE06 was run on a mesh that is coarse for a slab with no gap, so its band edges are less sure.", "The surface stress isn't converged with thickness: a thinner slab gives 0.3 N/m.", "The remaining notes are on the crystal's structure and ground state.", "At its size, the gap in r²SCAN is typically 20 to 40% too narrow, by our tests, and can be under half the real one."]}, "run_times": {"this_property": ["The learned potential PET-OMat, first guess at the structure, which DFT may not use (32 atoms): 12 s on 4 vCPUs (AMD EPYC).", "The learned potential PET-OMat, screening and relaxations of candidate slabs, 4 runs (at most 128 atoms): from 2.0 min (1 face) to 7.4 min (18 faces) on 16 vCPUs (AMD EPYC), summing to 14 min.", "r²SCAN single point, 21 runs: from 35 s (32 atoms, 66 k-points) to 18 min (192 atoms, 14 k-points, cell with vacuum) on 16 vCPUs, summing to 99 min.", "r²SCAN relaxation in a fixed cell, 9 runs (cell with vacuum): from 4.1 min (128 atoms, 9 k-points, 4 steps) to 38 min (192 atoms, 10 k-points, 17 steps) on 16 vCPUs, summing to 87 min.", "HSE06 single point with band energies (32 atoms, 18 k-points, bands at 4 k-points): 55 s on 32 vCPUs (AMD EPYC).", "r²SCAN single point with band energies, 2 runs (32 atoms, bands at 1 k-point): 13 s (24 k-points) and 15 s (30 k-points) on 16 vCPUs (AMD EPYC).", "HSE06 single point, 3 runs (128 atoms, cell with vacuum): from 7.3 min (3 k-points) to 15 min (4 k-points) on 16 vCPUs (AMD EPYC), summing to 35 min.", "Together these used 64 vCPU-hours.", "These runs were for 3 cuts of its faces together."]}}